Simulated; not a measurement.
{"formula": "Ca2MgCu4Si3", "space_group": "P-4m2", "property": "optical response and colour of a metal", "method": {"name": "r²SCAN", "program": "dft", "known_error": "In our tests on 21 metals, its reflectance near 633 nm missed the measured one by 4 percentage points in the median, but by 19 to 28 in copper, TiN and AuAl₂, and in an earlier test by 38 in VN."}, "notes": ["The spectrum is that of independent particles, without local fields or spin–orbit coupling. The free electrons' damping isn't calculated, but taken as 0.1 eV. The transitions between bands are smeared by 0.1 eV, and their lifetimes, which would smooth peaks and dips, are left out.", "A reflectance is a flat surface's at normal incidence, and the colour is that of its mirror reflection in daylight. They and ε are means over polarisations. The film is free-standing and has that mean ε, and the sunlight is AM1.5G. The sphere is far smaller than the wavelength, and a value for a range is a mean over photon energy.", "r²SCAN puts the filled d bands of Cu too high, so any transitions from them begin too low, in a true metal by some tenths of an eV.", "The lowest plasmon is taken as the first energy at which ε₁ rises through zero with an ε₂ under 2, or under 5 if that zero is sharp. The strongest peak of energy loss can lie far higher. Over 8 eV ε₁ often grazes zero, so the plasmon can be many eV wide, and another zero could have counted. Its energy hasn't been tested against measurement."], "values": {"unscreened_plasma_energy_of_free_electrons_eV": 5.27, "least_unscreened_plasma_energy_over_polarisations_eV": 5.17, "polarisation_of_plasmon_and_onset": "none, as they are those of the mean ε", "lowest_plasmon_eV": 14.49, "interband_onset_eV": null, "reflectance_percent": {"450 nm": 45, "550 nm": 48, "633 nm": 59, "650 nm": 59}, "permittivity_at_633_nm": {"ε1": -6.5, "ε2": 9.7}, "interband_ε2": {"0.5 eV": 56, "0.75 eV": 34, "1 eV": 22, "1.25 eV": 18, "1.5 eV": 16, "2 eV": 9.0, "3 eV": 11, "5 eV": 6.4}, "plasmonic_quality_−ε1/ε2_at_633_nm": 0.67, "colour_CIELAB": {"L*": 76, "a*": 8, "b*": 6, "C*": 10}, "sunlight_absorbed_by_an_opaque_piece_percent": 38, "daylight_through_a_10_nm_film_percent": 49, "width_of_hyperbolic_range_eV": 0.0, "absorption_of_a_small_sphere_in_water_um2_per_um3": {"400 to 700 nm": 23, "700 to 1350 nm": 6.7}, "mean_interband_ε2_from_800_to_2500_nm": 27}, "structure": {"cell": {"a": 4.101, "c": 10.005}, "sites": [["Ca", "2g", 0, 0.5, 0.2644], ["Mg", "1a", 0, 0, 0], ["Cu", "1c", 0.5, 0.5, 0.5], ["Cu", "1d", 0, 0, 0.5], ["Cu", "2g", 0, 0.5, 0.857], ["Si", "1b", 0.5, 0.5, 0], ["Si", "2g", 0, 0.5, 0.6253]], "relaxed_in": "r²SCAN", "starting_structure": "a calculated one from the Alexandria database"}, "ground_state": {"method": "r²SCAN", "program": "dft", "energy_above_hull_meV_per_atom": 45, "magnetic_order": "none"}, "notes_on_the_results": {"notes": ["The free electrons' plasma energy is 5.27 eV (5.2 across c and 5.5 along c). The mean ε₁ first rises through zero at 2.36 eV, but with an ε₂ of 5.8 that is too damped to count as a plasmon. The lowest zero that is sharp, or has little loss, is the plasmon at 14.49 eV.", "Up to 8 eV, the mean ε₂ of the transitions between bands has a local peak of 14 at 2.8 eV. It is already over 1 at 0.3 eV, the lowest energy that is looked at, so no onset is given. A clear window, in which it stays under 1 just above the plasmon, is looked for only where the plasmon lies under 5 eV.", "At 633 nm, by axis, ε is −1.9 + 11i across c and −16 + 7.8i along c. Depending on the polarisation, it reflects 47% across c and 81% along c, a contrast of 34 points.", "Between 0.5 and 5 eV, a small sphere of it in water absorbs with its most prominent peak at 2.60 eV, where its cross-section for each volume is 33 μm² per μm³ and ε is −3.4 + 3.5i for the polarisation that absorbs most. By 5 eV that cross-section has risen further, to 81. The sphere's plasmon needs ε₁ near −3.5 and a small ε₂.", "From 2.21 eV to 3.42 eV, ε₁ is negative for one polarisation and positive for another. But to count as hyperbolic it has to be larger in size than ε₂ in both, and no such range is 0.05 eV wide. Within that stretch it comes nearest at 2.52 eV, where ε is 8.2 + 9.1i across c and −4.8 + 3.7i along c."]}, "run_times": {"this_property": ["r²SCAN single point with independent-particle optics (10 atoms, 384 k-points, 192-point k-mesh for the optics, 123 bands, k·p interpolation between the k-points): 91 s on 4 vCPUs (AMD EPYC)."]}}